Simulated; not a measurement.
{"material": "amorphous Si₆₈Al₃₂ oxynitride with 68% N", "family": "silicate glasses and oxynitrides", "design": {"base": "Si", "second": "Al", "second_percent": 32, "third": null, "third_percent": 0, "fourth": null, "fourth_percent": 0, "nitrogen": 68}, "nominal_atomic_percent": {"Al": 13.48, "N": 39.35, "O": 18.52, "Si": 28.65}, "method": "One cell of this glass, which learned potentials quenched from the melt and DFT then relaxed. One cell's values scatter about the glass's. Springs kept the hot anions from pairing. So fast a quench leaves more disorder than a real glass has, and the composition may really crystallise or unmix. VASP then calculated the cells in r²SCAN+rVV10 at one k-point, without spin. A cell counts as relaxed if no force is over 0.15 eV/Å. A learned potential proposes how the ions follow a strain or a field, and directions in which it slides are pinned. That can leave one cell's modulus a fifth too high. The moduli are Voigt's averages, an upper bound. Neighbours are counted within 1.32 times the cation's usual distance to its three nearest anions, and their means are over the cations. The mean bond length averages each kind of bond's median. The formation energy is from the elements' crystals and molecules, whose runs had their own cutoff and k-meshes, with no correction. The electrons' responses are plain r²SCAN's. The spectrum is of independent electrons on a finer mesh, with the empty bands raised by HSE06's shift. Tauc's line is fitted where α is 30,000 to 200,000 per cm, and no gap is given where it ends well below the cells' lowest transitions. The index is at 633 nm, from ε∞ in a finite field, with that spectrum's dispersion.", "check_against_measurements": {"summary": "Against measurements on dense films and bulk glasses of oxides and oxynitrides, this method's mean error, and its root-mean-square error in a change, were: density 1% low and 5% (45 cases); Young's modulus 18% low and 21% (29 cases); index 1% high and 3% (34 cases); dielectric constant κ 3% low and 37% (76 cases); Tauc gap 13% low and 23% (31 cases, and 1 with no value). Over amorphous materials of all sorts, they were 1% high and 2% for 50 bond lengths, and 1% high and 13% for 53 coordination numbers. No formation energy or thermal conductivity was compared.", "properties": {"density": {"bar": "met", "least_change_taken_as_resolved": "12%"}, "Young's modulus": {"bar": "missed, with an error in a change of 21% (23% among films), against a bar of 11% and 64% for predicting no change", "least_change_taken_as_resolved": "26%"}, "refractive index": {"bar": "missed, with an error in a change of 4.1% among films, against a bar of 3.5% and 19% for predicting no change", "least_change_taken_as_resolved": "7%"}, "dielectric constant κ": {"bar": "missed, with an error in a change of 37% (45% among films), against a bar of 15% and 90% for predicting no change", "least_change_taken_as_resolved": "45%"}, "Tauc gap": {"bar": "missed, with an error in a change of 23%, against a bar of 9% and 39% for predicting no change", "least_change_taken_as_resolved": "26%"}, "mean bond length": {"bar": "missed, with an error in a change of 2.7% among films, against a bar of 2% and 22% for predicting no change", "least_change_taken_as_resolved": "4%"}, "mean coordination number": {"bar": "missed, with an error in a change of 13% (15% among films), against a bar of 10% and 69% for predicting no change", "least_change_taken_as_resolved": "17%"}}}, "atoms_in_the_cell": {"Al": 14, "N": 40, "O": 19, "Si": 29}, "density_g_per_cm3": 3.029, "youngs_modulus_gpa": 207.488, "mean_coordination": 4.047, "mean_bond_length_angstrom": 1.758, "formation_energy_ev_per_atom": -1.707, "static_dielectric_constant": 8.391, "refractive_index": 1.926, "tauc_gap_ev": 4.507, "bulk_modulus_gpa": 149.079, "shear_modulus_gpa": 81.815, "electronic_dielectric_constant": 3.614, "hse06_gap_between_levels_at_gamma_ev": 4.008, "failures": [], "structure_from_the_learned_potential": {"cubic_cell_side_angstrom": 10.411, "positions_angstrom": {"Al": [[3.732, 1.475, 4.775], [8.021, 3.963, 6.963], [5.296, 6.713, 2.922], [5.096, 9.652, 3.111], [8.255, 7.925, 3.329], [8.872, 0.984, 7.333], [10.259, 4.574, 9.351], [0.256, 7.127, 0.543], [8.558, 2.996, 1.244], [5.543, 7.148, 8.864], [2.632, 9.69, 6.93], [6.16, 2.006, 9.669], [7.628, 8.744, 7.021], [4.234, 4.116, 3.285]], "N": [[6.462, 3.201, 8.088], [1.438, 9.912, 2.534], [9.231, 5.913, 1.047], [3.62, 8.415, 6.157], [3.563, 3.361, 7.542], [0.946, 4.694, 2.904], [1.042, 7.272, 2.161], [3.96, 6.127, 8.544], [8.826, 3.669, 2.987], [1.957, 7.223, 4.34], [1.798, 1.69, 9.35], [5.558, 7.032, 4.698], [7.848, 8.476, 10.294], [0.923, 3.882, 8.01], [5.127, 4.694, 6.246], [6.98, 7.074, 2.224], [7.695, 5.308, 5.735], [5.197, 8.402, 10.182], [8.667, 4.504, 8.556], [2.244, 2.135, 1.516], [10.278, 0.262, 6.445], [4.354, 2.02, 10.0], [7.408, 0.152, 6.766], [9.033, 9.463, 2.58], [1.222, 8.244, 6.919], [3.206, 10.071, 0.564], [0.058, 8.884, 0.128], [6.665, 5.965, 9.883], [8.708, 8.112, 5.453], [2.445, 5.672, 6.396], [5.669, 9.691, 4.838], [7.668, 1.155, 4.063], [2.626, 4.249, 10.134], [5.274, 1.861, 5.703], [6.107, 7.863, 7.253], [0.217, 1.865, 4.032], [10.2, 6.035, 6.637], [6.36, 9.975, 1.913], [0.872, 6.326, 9.303], [9.335, 8.371, 7.954]], "O": [[9.116, 0.405, 8.986], [3.819, 0.58, 3.176], [0.005, 0.912, 0.979], [8.704, 2.649, 5.963], [6.515, 0.348, 9.699], [3.471, 10.379, 8.226], [4.22, 8.243, 2.349], [0.523, 9.319, 4.642], [10.201, 3.277, 0.273], [7.173, 3.316, 0.132], [0.727, 3.891, 5.345], [5.784, 4.784, 3.682], [4.589, 3.48, 1.761], [3.527, 5.691, 2.836], [2.923, 7.123, 0.358], [2.334, 0.62, 5.54], [9.291, 6.353, 3.807], [8.121, 1.393, 1.455], [2.937, 3.052, 4.126]], "Si": [[10.368, 9.823, 1.546], [9.628, 5.156, 2.633], [9.179, 9.268, 9.487], [2.701, 5.941, 9.662], [0.71, 0.573, 5.031], [3.287, 0.741, 9.604], [2.662, 0.506, 1.951], [7.634, 6.825, 0.656], [7.181, 4.464, 9.317], [3.837, 8.453, 0.688], [2.304, 3.194, 8.664], [2.407, 7.307, 5.944], [6.459, 9.463, 0.237], [6.567, 0.634, 5.402], [0.985, 4.803, 6.618], [0.921, 2.044, 0.371], [10.113, 8.976, 6.226], [5.161, 3.081, 6.914], [0.201, 7.179, 7.905], [6.11, 5.507, 5.151], [8.869, 2.404, 4.252], [3.803, 5.087, 7.215], [1.934, 6.111, 3.027], [1.3, 8.45, 3.374], [7.772, 0.284, 2.529], [8.959, 6.384, 5.504], [5.269, 8.273, 5.821], [3.529, 3.061, 0.662], [1.233, 3.313, 3.931]]}}, "structure_relaxed_by_dft": {"cubic_cell_side_angstrom": 10.408, "positions_angstrom": {"Al": [[3.727, 1.48, 4.777], [8.019, 3.957, 6.965], [5.291, 6.704, 2.927], [5.094, 9.649, 3.113], [8.24, 7.93, 3.341], [8.873, 0.992, 7.314], [10.255, 4.576, 9.336], [0.24, 7.134, 0.542], [8.56, 2.994, 1.247], [5.531, 7.146, 8.865], [2.625, 9.689, 6.921], [6.163, 2.008, 9.67], [7.628, 8.734, 7.021], [4.238, 4.107, 3.271]], "N": [[6.466, 3.192, 8.096], [1.432, 9.917, 2.545], [9.225, 5.92, 1.05], [3.628, 8.417, 6.157], [3.557, 3.36, 7.537], [0.954, 4.696, 2.883], [1.038, 7.274, 2.155], [3.95, 6.127, 8.546], [8.828, 3.669, 2.99], [1.972, 7.229, 4.33], [1.794, 1.687, 9.349], [5.543, 7.009, 4.709], [7.847, 8.473, 10.287], [0.924, 3.887, 7.996], [5.137, 4.688, 6.266], [6.974, 7.064, 2.234], [7.704, 5.283, 5.722], [5.194, 8.397, 10.185], [8.662, 4.52, 8.551], [2.243, 2.139, 1.517], [10.27, 0.263, 6.426], [4.354, 2.017, 9.99], [7.409, 0.139, 6.771], [9.021, 9.461, 2.583], [1.228, 8.246, 6.911], [3.204, 10.067, 0.57], [0.057, 8.898, 0.124], [6.656, 5.964, 9.881], [8.69, 8.105, 5.442], [2.446, 5.672, 6.389], [5.696, 9.665, 4.832], [7.66, 1.161, 4.068], [2.624, 4.249, 10.129], [5.272, 1.85, 5.712], [6.114, 7.848, 7.258], [0.216, 1.869, 4.025], [10.199, 6.041, 6.634], [6.351, 9.98, 1.907], [0.868, 6.33, 9.304], [9.333, 8.374, 7.945]], "O": [[9.121, 0.422, 8.975], [3.818, 0.579, 3.184], [0.003, 0.923, 0.994], [8.704, 2.626, 5.985], [6.517, 0.35, 9.691], [3.461, 10.377, 8.218], [4.217, 8.242, 2.357], [0.511, 9.303, 4.639], [10.195, 3.283, 0.266], [7.178, 3.318, 0.137], [0.72, 3.905, 5.321], [5.783, 4.755, 3.698], [4.6, 3.483, 1.745], [3.537, 5.69, 2.831], [2.928, 7.115, 0.37], [2.332, 0.611, 5.532], [9.294, 6.344, 3.809], [8.121, 1.393, 1.457], [2.939, 3.056, 4.119]], "Si": [[10.354, 9.828, 1.551], [9.627, 5.157, 2.629], [9.174, 9.281, 9.481], [2.697, 5.939, 9.665], [0.709, 0.575, 5.018], [3.285, 0.736, 9.603], [2.658, 0.508, 1.956], [7.621, 6.823, 0.665], [7.182, 4.464, 9.319], [3.836, 8.451, 0.698], [2.294, 3.188, 8.655], [2.419, 7.306, 5.934], [6.456, 9.46, 0.234], [6.565, 0.625, 5.411], [0.986, 4.805, 6.602], [0.919, 2.044, 0.372], [10.101, 8.973, 6.216], [5.159, 3.075, 6.924], [0.207, 7.18, 7.898], [6.111, 5.491, 5.156], [8.867, 2.404, 4.253], [3.802, 5.088, 7.214], [1.939, 6.115, 3.018], [1.296, 8.447, 3.373], [7.759, 0.289, 2.531], [8.953, 6.377, 5.505], [5.274, 8.259, 5.824], [3.533, 3.061, 0.655], [1.232, 3.314, 3.911]]}}, "run_times": ["melt and quench on the learned potential PET-MAD-S 1.6, 6 runs (97 to 102 atoms): 6,593 to 8,324 s each on 4 vCPUs (AMD EPYC).", "r²SCAN+rVV10 relaxation in VASP, 6 runs (97 to 102 atoms): 225 to 381 s each on 16 vCPUs (AMD EPYC, Intel Xeon).", "r²SCAN response to a field in VASP, 4 runs (97 to 102 atoms): 371 to 1,039 s each on 16 vCPUs (AMD EPYC, Intel Xeon).", "r²SCAN+rVV10 force constants in VASP, 4 runs (97 to 102 atoms): 329 to 453 s each on 16 vCPUs (AMD EPYC, Intel Xeon).", "r²SCAN+rVV10 elastic constants in VASP, 6 runs (97 to 102 atoms): 447 to 758 s each on 16 vCPUs (AMD EPYC, Intel Xeon).", "HSE06 levels in VASP, 4 runs (97 to 102 atoms): 77 to 129 s each on 16 vCPUs (AMD EPYC, Intel Xeon).", "r²SCAN optical spectrum in VASP, 4 runs (97 to 102 atoms): 241 to 420 s each on 16 vCPUs (AMD EPYC, Intel Xeon)."]}